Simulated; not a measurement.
{"material": "4 layers of MoSi₂N₄, stacked as AbBcBbA BcCaCcB CaAbAaC BcCaCcB", "series": ["4 layers of MoSi₂N₄: the stacking changes"], "method": "Plane-wave PAW DFT in VASP, with static nuclei and a dipole correction, for a free-standing stack. It's relaxed in r²SCAN+rVV10 at 550 eV and 15×15 k-points, and again in each of rev-vdW-DF2, optB86b-vdW and LDA, on that method's own lattice. The lattice is the lone layer's. HSE06-D3(BJ) gives single points on the r²SCAN+rVV10 structures, at 450 eV and 6×6 k-points. Levels are generalised Kohn–Sham ones, on the mesh and the lines of symmetry, or for HSE06 on its mesh and at the main method's edges and valleys. Spin–orbit coupling is left out unless it's named, and starts with spin were tried in r²SCAN+rVV10. Each layer's type of structure is assumed, and it may never have been made in that form. The stacking is chosen, and keeps its threefold symmetry. It needn't be the lowest. The FFT grids are set by hand, so that compared runs share them, and VASP warns wherever one is under its accurate size.", "definitions": "A stacking's letters are its planes' sites from the bottom, with capitals for the anions and a space between layers. Two layers are parallel if the sites run the same way from the first plane of each to its second. The binding energy is against the layers alone on the same lattice, per area of one interface, and a spacing is between the facing planes of atoms. The potential's step is the electrostatic potential in the vacuum above less that below, and so is positive where the dipole points up. An electron's vacuum level is that much higher below than above. The polarisation is the dipole per area, which is ε₀ times the step. The moved electrons are those that cross the middle of a gap as the layers are put together.", "known_errors": ["Against measurements, r²SCAN+rVV10's mean absolute error, as a share of their mean, is 16% for the steps of BN's and four dichalcogenides' parallel stacks of 2 to 6 layers (chiefly Wang et al., arXiv:2108.07659, and Cao et al., arXiv:2407.20303; 14 values, mostly too low; 18% in changes between like cases, with 13 of 16 the right way; mark met); 0.3% for hexagonal layers' lattice constants, against their bulk crystals' (11 values, mostly too high; 2.2% in changes between like cases, with 53 of 53 the right way; mark met); 1.6% for the distances between layers' middles, against their bulk crystals' (13 values, mostly too high; 3.4% in changes between like cases, with 67 of 67 the right way; mark met). The marks are our own, and were set beforehand.", "r²SCAN+rVV10's steps are 10% off measured ones in bilayers and 20% in thicker stacks, for BN and dichalcogenides. It puts MoS₂'s above those of WS₂, MoSe₂ and WSe₂, where the one study of all four puts it lowest.", "The LDA has no long-range dispersion. Its binding energies in an early sample of bilayers differ from r²SCAN+rVV10's by 34% (144 cases, mostly below, and 50% at worst).", "Band edges and gaps weren't checked against measurements. These methods' gaps, HSE06's included, are usually under a free layer's quasiparticle gap."], "layers": [{"layer": "MoSi₂N₄", "structure": "of MoSi₂N₄'s type", "r²SCAN+rVV10": {"own_lattice_constant_A": 2.891, "strain_percent": 0.0, "size_of_its_own_step_V": 0.0}}], "each_layer_against_the_one_below": ["parallel", "parallel", "parallel"], "lattice_constant_A": {"r²SCAN+rVV10": 2.891, "rev-vdW-DF2": 2.903, "optB86b-vdW": 2.903, "LDA": 2.878}, "binding_energy_meV_per_A2": {"r²SCAN+rVV10": 26.8, "LDA": 9.08}, "spacings_from_the_bottom_A": {"r²SCAN+rVV10": [2.991, 2.988, 2.991], "rev-vdW-DF2": [2.993, 2.99, 2.992], "optB86b-vdW": [2.986, 2.984, 2.985], "LDA": [2.999, 2.996, 2.998]}, "potential's_step_mV": {"r²SCAN+rVV10": 132.4, "rev-vdW-DF2": 137.2, "optB86b-vdW": 138.3, "LDA": 136.4, "HSE06-D3(BJ)": 128.3}, "methods_agree_on_its_sign": "yes", "polarisation_pC_per_m": {"r²SCAN+rVV10": 1.172, "rev-vdW-DF2": 1.215, "optB86b-vdW": 1.225, "LDA": 1.208, "HSE06-D3(BJ)": 1.136}, "rise_of_the_mean_potential_at_the_atoms_from_each_layer_to_the_next_mV": {"r²SCAN+rVV10": [132.9, 128.9, -129.5], "rev-vdW-DF2": [137.0, 134.0, -133.8], "rev-vdW-DF2 with spin–orbit coupling": [137.0, 134.0, -133.8], "optB86b-vdW": [138.2, 135.2, -135.0], "LDA": [136.8, 132.8, -133.2], "HSE06": [128.8, 125.0, -125.6]}, "electrons_moved_up_across_each_gap_1e12_per_cm2": {"r²SCAN+rVV10": [-2.64, -2.67, 2.64]}, "gap_eV": {"r²SCAN+rVV10": 1.631, "rev-vdW-DF2": 1.461, "rev-vdW-DF2 with spin–orbit coupling": 1.458, "optB86b-vdW": 1.461, "LDA": 1.458, "HSE06": 2.114}, "valence_and_conduction_edges_against_the_vacuum_above_eV": {"r²SCAN+rVV10": [-5.323, -3.692], "rev-vdW-DF2": [-5.429, -3.968], "rev-vdW-DF2 with spin–orbit coupling": [-5.43, -3.973], "optB86b-vdW": [-5.39, -3.929], "LDA": [-5.407, -3.949], "HSE06": [-5.734, -3.62]}, "their_places": {"r²SCAN+rVV10": ["Γ, with 89%, 11%, 0% and 0% on the layers from the bottom", "K, with 0%, 0%, 100% and 0% on the layers from the bottom"], "rev-vdW-DF2 with spin–orbit coupling": ["Γ, with 89%, 11%, 0% and 0% on the layers from the bottom", "K, with 0%, 0%, 100% and 0% on the layers from the bottom"], "HSE06": ["Γ, with 89%, 10%, 0% and 0% on the layers from the bottom", "K, with 0%, 0%, 100% and 0% on the layers from the bottom"]}, "r²SCAN+rVV10_structure": {"cell_A": [[2.5036, -1.4454, 0.0], [2.5036, 1.4454, 0.0], [0.0, 0.0, 52.0]], "fractional_positions": {"N": "0.0000 0.0000 0.1465; 0.3333 0.3333 0.1894; 0.3333 0.3333 0.2373; 0.0000 0.0000 0.2802; 0.3333 0.3333 0.3377; 0.6667 0.6667 0.3805; 0.6667 0.6667 0.4285; 0.3333 0.3333 0.4713; 0.6667 0.6667 0.5287; 0.0000 0.0000 0.5716; 0.0000 0.0000 0.6195; 0.6667 0.6667 0.6623; 0.3333 0.3333 0.7198; 0.6667 0.6667 0.7627; 0.6667 0.6667 0.8106; 0.3333 0.3333 0.8535", "Si": "0.3333 0.3333 0.1561; 0.3333 0.3333 0.2707; 0.6667 0.6667 0.3472; 0.6667 0.6667 0.4618; 0.0000 0.0000 0.5382; 0.0000 0.0000 0.6528; 0.6667 0.6667 0.7293; 0.6667 0.6667 0.8439", "Mo": "0.6667 0.6667 0.2134; 0.0000 0.0000 0.4045; 0.3333 0.3333 0.5955; 0.0000 0.0000 0.7866"}}, "run_times": ["r²SCAN+rVV10 relaxation in VASP, 3 runs (7 atoms): 217 to 278 s each on 16 vCPUs (AMD EPYC).", "r²SCAN+rVV10 relaxation in VASP (28 atoms): 2,524 s on 32 vCPUs (AMD EPYC).", "r²SCAN+rVV10 single point and bands in VASP (28 atoms): 1,110 s on 32 vCPUs (AMD EPYC).", "rev-vdW-DF2 relaxation in VASP (7 atoms): 238 s on 8 vCPUs (AMD EPYC).", "rev-vdW-DF2 relaxation in VASP (28 atoms): 1,659 s on 32 vCPUs (AMD EPYC).", "rev-vdW-DF2 relaxation in VASP (7 atoms): 650 s on 16 vCPUs (AMD EPYC).", "rev-vdW-DF2 single point and bands in VASP (28 atoms): 710 s on 32 vCPUs (AMD EPYC).", "rev-vdW-DF2 single point and bands with spin–orbit coupling in VASP (28 atoms): 3,606 s on 32 vCPUs (AMD EPYC).", "optB86b-vdW relaxation in VASP (7 atoms): 247 s on 8 vCPUs (AMD EPYC).", "optB86b-vdW relaxation in VASP (28 atoms): 1,151 s on 32 vCPUs (AMD EPYC).", "optB86b-vdW relaxation in VASP (7 atoms): 90 s on 16 vCPUs (AMD EPYC).", "optB86b-vdW single point and bands in VASP (28 atoms): 463 s on 32 vCPUs (AMD EPYC).", "LDA relaxation in VASP (7 atoms): 139 s on 8 vCPUs (AMD EPYC).", "LDA relaxation in VASP (28 atoms): 518 s on 32 vCPUs (AMD EPYC).", "LDA relaxation in VASP (7 atoms): 63 s on 16 vCPUs (AMD EPYC).", "LDA single point and bands in VASP (28 atoms): 475 s on 32 vCPUs (AMD EPYC).", "r²SCAN+rVV10 single points with spin in VASP (28 atoms): 1,628 s on 32 vCPUs (AMD EPYC).", "r²SCAN+rVV10 single points of the layers, together and alone, in VASP (28 atoms): 857 s on 32 vCPUs (Intel Xeon).", "HSE06-D3(BJ) single point in VASP (28 atoms): 2,840 s on 32 vCPUs (AMD EPYC)."]}